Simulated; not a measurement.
{"defect": "C in place of O", "place": "1.4 Å from the electrode's outer plane at interface 1", "stack": "monoclinic HfO₂(001) between TiN(111) electrodes", "series": ["C in place of O, in a stack of monoclinic HfO₂(001) between TiN(111) electrodes, by its depth", "Impurities in place of O at interface 1, in a stack of monoclinic HfO₂(001) between TiN(111) electrodes, by the element", "C in place of O at the interface, for monoclinic HfO₂ between electrodes, by the electrode"], "model": "The clean cell has 356 atoms and an area of 159 Å², with sides of 15.3 and 10.4 Å. It repeats the electrode and the oxide with no vacuum, so it's a shorted capacitor with two interfaces, whose outer planes of metal are 18.3 Å apart. The electrode is 7 atomic planes of rock-salt TiN(111), ending in Ti. It's strained by +2.5% and 0.0% in the plane, to fit the oxide, which has r²SCAN's lattice. The oxide has its exact formula, with no further oxygen for the electrode. From interface 1 to 2, its planes of 12 cations have 12, 24, 24, 24, 24, 24 and 12 O atoms before, between and after them. The learned potential PET-MAD annealed its faces from 2200 K, with springs that kept the electrode whole and the layers from mixing. r²SCAN took the lowest of 3 such stacks, tried 28 local disturbances on it (none of the last round lowered it by over 0.06 eV), and relaxed its atoms and period. It is one model, and a real interface has many structures.", "method": "Plane-wave PAW DFT, with waves that fade out about a cutoff of 510 eV and end at 561, a shifted 2×2×1 k-mesh and 0.2 eV of Gaussian smearing, extrapolated to none. The meta-GGA r²SCAN relaxed all the atoms. The screened hybrid HSE06, the meta-GGA LAK and the GGA PBEsol are single points on its structures. Each functional's last run had a search for lower electronic states, and a free spin unless a note says otherwise. A hybrid gives the oxide the widest gap of these, and is the least suited to the metal. The learned potential PET-MAD relaxed 11 starts at this site. r²SCAN relaxed 3 of the resulting forms. Before r²SCAN's lowest form was chosen, another learned potential relaxed 64 distortions of the best so far, and r²SCAN relaxed 3 of the new forms that it gave. The lattice is the clean stack's. Every formation energy includes r²SCAN's step to a 4×4×1 mesh, which is +0.02 eV. The oxide's band edges are its bulk's in the same functional, lined up by the potential at its inner atoms. The cell is neutral, so any charge on the defect comes from the electrodes, whose Fermi level sets it. Every value is for this cell's 6.3 × 10¹³ defects per cm², with no correction to a lone defect. Inside the oxide that density favours smaller charges, lowers a positive defect's levels and raises a negative one's. No value has vibrations or temperature.", "known_errors": "Against 10 measured barriers for electrons, in stacks with stoichiometric interfaces, HSE06 was 1.34 eV off on average (42% of their size), mostly too low. That failed our check, as it did no better between like cases than predicting no change. Against 8 measured barriers for electrons, in stacks with oxidised interfaces, HSE06 was 0.80 eV off on average (25% of their size), mostly too low. That failed our check, as it did no better between like cases than predicting no change. A defect's shift of the barrier had the measured sign in 9 of 9 cases in HSE06, as a median over sites, though 7 of those medians were under 0.1 eV. No formation energy or size of a shift was checked. Where this model's barriers differ from a real gate's, a defect inside the oxide can take another charge there, and its energy differs by about its charge times that. In r²SCAN, doubling the cell's area (at one k-point) lowered the formation energies of charged defects inside the oxide by 0.07 to 0.21 eV in HfO₂ (four cases, averaging 3.5% of their mean size) and by 0.4 to 0.5 eV in SiO₂ (three, 23%). It moved two in amorphous Al₂O₃ by −0.1 and +0.7 eV, the second of which had rebuilt the small cell's glass, and two at an interface by up to 0.06 eV. A harder search, from other random starts, agreed within 0.02 eV in 22 of 23 sampled cases, and lowered one O vacancy in a glass by 1.4 eV (23%). Both used only PET-MAD. Further starts from another learned potential lowered 5 of 50 cases by over 0.1 eV, by a median of 0.4 eV (19%) and up to 4.8, and the method says whether this case had those. No search annealed, so a lower form can still be missed, above all in a glass.", "notes": ["In PBEsol the oxide's inner atoms hold a little charge at the Fermi level, in the tails of the electrode's states or in states of their own.", "HSE06 gave no result. It ran out of memory or crashed, on the largest machine too."], "conventions": "A formation energy exchanges atoms with graphite and O₂ molecules. A solid element has its r²SCAN structure and no spin. Edges and peaks count from the Fermi level, and the near atoms' places from the defect, with z rising through the oxide from interface 1 to 2. The barrier runs from the Fermi level to the oxide's conduction edge. The bands' shift fades towards a far electrode because the two are shorted. The barrier's shift follows that of the bands back to the nearer interface, and a positive one raises the electrode's effective work function. A peak is one in the density of Kohn–Sham states on the oxide's atoms near the defect, between −5 and +2.8 eV, and isn't a charge transition level. An orbital of both spins that lay wholly on those atoms would count as two states.", "the_site_in_the_clean_stack_in_r²SCAN": [{"atom": "O150", "bonds_angstrom": ["Hf 1.99", "Hf 2.00", "Ti 2.04"], "bader_charge": -1.35}], "electron_barrier_of_the_clean_interface_eV": {"LAK": 0.58, "r²SCAN": 0.5, "PBEsol": 0.34}, "agreement_of_the_functionals": {"formation_energy": "the same sign in all, with a spread of 0.04 eV, or 1% of its mean size", "shift_of_the_barrier": "the same sign in all, with a spread of 0.01 eV"}, "relaxed_structure": {"r²SCAN": {"bonds_angstrom": {"C357": {"Ti134": 2.08, "Hf162": 2.09, "Hf156": 2.28, "Ti138": 2.3, "Ti139": 2.3}}, "new_bonds_between_host_atoms_angstrom": {"O141–Hf162": 2.28, "Hf156–O186": 2.25}, "broken_bonds_angstrom": {"O144–Hf156": 3.36, "Hf156–O180": 3.2}, "largest_move_of_a_host_atom_angstrom": {"within 5 Å": 1.11, "beyond": 0.23}, "near_atoms_angstrom": {"C357": [0.0, 0.0, 0.0], "Ti134": [-1.2, -0.69, -1.56], "Hf162": [0.42, 1.43, 1.47], "Hf156": [-1.73, -0.88, 1.19], "Ti138": [1.68, -0.73, -1.38], "Ti139": [0.3, 1.79, -1.4], "O172": [1.73, 0.12, 2.46], "N114": [-1.25, 1.05, -2.56], "O186": [-0.74, 0.08, 2.97], "N117": [0.31, -1.57, -2.61], "O142": [1.74, -2.52, -0.08], "O167": [-1.41, 2.19, 1.85], "O141": [1.62, 2.77, 0.07], "N118": [1.84, 1.02, -2.49], "Hf154": [2.7, -1.33, 1.3], "O148": [3.57, 0.13, 0.06], "O168": [-1.38, -2.76, 1.83]}}}, "other_minima_without_the_electronic_search": {"r²SCAN": [{"eV_higher": 0.06, "bonded_to": "three Hf and three Ti", "spin_in_the_oxide_muB": 0.2}, {"eV_higher": 0.31, "bonded_to": "three Ti and two Hf", "spin_in_the_oxide_muB": 0.1}, {"eV_higher": 0.62, "bonded_to": "three Ti and two Hf", "spin_in_the_oxide_muB": 0.1}]}, "electrons": {"LAK": {"oxide_edges_nearest_the_defect_in_the_clean_stack_eV": {"valence": -4.22, "conduction": 0.58}, "those_edges_as_the_layer_of_defects_shifts_them_eV": {"valence": -4.18, "conduction": 0.62}, "peaks_that_it_adds_in_that_gap": [{"eV": -3.71, "state": "filled", "states_on_the_near_atoms": 1.4, "mostly_on": ["C357", "Hf156"]}, {"eV": -3.13, "state": "filled", "states_on_the_near_atoms": 2.6, "mostly_on": ["C357", "Hf162"]}], "bader_electrons_gained_by_the_electrode": -0.85, "bader_charges": {"C357": -2.17, "Ti134": 1.32, "Hf162": 2.45, "Hf156": 1.86, "Ti138": 1.68, "Ti139": 1.61}, "their_changes_from_the_clean_stack": {"Ti134": -0.16, "Hf162": 0.25, "Hf156": -0.19, "Ti138": 0.12, "Ti139": 0.49}, "spin_on_the_near_atoms_muB": 0.01, "shift_of_the_oxide's_bands_eV_by_distance_from_that_interface": {"4 Å": 0.02, "7 Å": -0.01, "9 Å": -0.03, "12 Å": -0.02, "15 Å": -0.02}}, "r²SCAN": {"oxide_edges_nearest_the_defect_in_the_clean_stack_eV": {"valence": -4.09, "conduction": 0.5}, "those_edges_as_the_layer_of_defects_shifts_them_eV": {"valence": -4.05, "conduction": 0.53}, "peaks_that_it_adds_in_that_gap": [{"eV": -3.55, "state": "filled", "states_on_the_near_atoms": 1.4, "mostly_on": ["C357", "Hf156"]}, {"eV": -3.01, "state": "filled", "states_on_the_near_atoms": 2.6, "mostly_on": ["C357", "Hf162"]}], "bader_electrons_gained_by_the_electrode": -0.76, "bader_charges": {"C357": -2.05, "Ti134": 1.27, "Hf162": 2.38, "Hf156": 1.84, "Ti138": 1.62, "Ti139": 1.54}, "their_changes_from_the_clean_stack": {"Ti134": -0.15, "Hf162": 0.22, "Hf156": -0.19, "Ti138": 0.13, "Ti139": 0.41}, "spin_on_the_near_atoms_muB": 0.0, "shift_of_the_oxide's_bands_eV_by_distance_from_that_interface": {"4 Å": 0.01, "7 Å": -0.01, "9 Å": -0.03, "12 Å": -0.02, "15 Å": -0.02}}, "PBEsol": {"oxide_edges_nearest_the_defect_in_the_clean_stack_eV": {"valence": -3.63, "conduction": 0.34}, "those_edges_as_the_layer_of_defects_shifts_them_eV": {"valence": -3.6, "conduction": 0.37}, "peaks_that_it_adds_in_that_gap": [{"eV": -3.23, "state": "filled", "states_on_the_near_atoms": 1.3, "mostly_on": ["C357", "Hf156"]}, {"eV": -2.73, "state": "filled", "states_on_the_near_atoms": 2.5, "mostly_on": ["C357", "Hf162"]}], "bader_electrons_gained_by_the_electrode": -0.67, "bader_charges": {"C357": -1.9, "Ti134": 1.19, "Hf162": 2.27, "Hf156": 1.78, "Ti138": 1.53, "Ti139": 1.45}, "their_changes_from_the_clean_stack": {"Ti134": -0.13, "Hf162": 0.18, "Hf156": -0.18, "Ti138": 0.12, "Ti139": 0.35}, "spin_on_the_near_atoms_muB": 0.0, "shift_of_the_oxide's_bands_eV_by_distance_from_that_interface": {"4 Å": 0.01, "7 Å": -0.01, "9 Å": -0.02, "12 Å": -0.02, "15 Å": -0.01}}}, "run_times": ["search of the defect's forms with the learned potential PET-MAD (356 atoms): 485 s on 16 vCPUs (AMD EPYC).", "relaxation with r²SCAN, 5 runs (356 atoms): 173 to 5,687 s each on 32 vCPUs (AMD EPYC, AMD EPYC 9755, Intel Xeon).", "single point with r²SCAN (356 atoms): 2,931 s on 32 vCPUs (AMD EPYC).", "relaxations with a learned potential, and not DFT (356 atoms): 14 s on one shared H100.", "run in the DFT code that needed a larger machine, 2 runs (356 atoms): 3,885 to 5,090 s each on 32 vCPUs (AMD EPYC 9755).", "relaxation with r²SCAN, 3 runs (356 atoms): 37 to 88 s each on one H100.", "single point with r²SCAN, 2 runs (356 atoms): 112 to 145 s each on one H100.", "single point with r²SCAN (356 atoms): 140 s on one H200.", "single point with HSE06 (356 atoms): 3,213 s on one H200.", "single point with HSE06, with no result as it ran out of memory: 1,214 s on one H100.", "run in the DFT code that needed a larger machine (356 atoms): 7,857 s on 60 vCPUs (AMD EPYC).", "single point with LAK (356 atoms): 3,915 s on 32 vCPUs (AMD EPYC).", "single point with LAK (356 atoms): 160 s on one H100.", "single point with PBEsol (356 atoms): 675 s on 32 vCPUs (AMD EPYC).", "single point with PBEsol (356 atoms): 49 s on one H100."]}